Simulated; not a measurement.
{"material": "amorphous SiO₂/largely crystalline HfO₂ with an oxide layer of 75% Th and 25% B", "family": "dipole layers between amorphous silica and largely crystalline hafnia", "design": {"dopant": "B", "codopant": "Th", "share": 75}, "added_cations_1e14_per_cm2": {"B": 1.81, "Th": 5.44}, "method": "Learned potentials made this structure. NEP89 quenched the two films, and PET-MAD relaxed them, and then, with every mass set to 25 u, melted the middle of the stack at 5000 K, held it at 3200 K for 4.5 ps, cooled it to 1400 K in 9 ps and then to 100 K, and relaxed it. r²SCAN at 500 eV (PAW, Γ point, dipole correction) then relaxed it for up to 12 steps, towards 0.12 eV/Å. Atoms tagged 0 stayed where the potentials put them, and those tagged 2 moved as one body. The undoped stacks' and crystalline oxides' values were calculated beforehand in the DFT code, with the same PAW files. A threshold shift is the vacuum step of a blank, which is the same stack with a layer of HfO₂, less this stack's.", "check_against_measurements": "This method missed its check: for six elements, differences between mean shifts were 0.32 V off, where 0.25 was allowed and predicting no change gives 0.44. That supports a large change's direction, and not its size. The other quantities are unchecked. No measured shift was compared for B. No measured shift was compared for Th.", "limits": "There is no silicon channel, gate metal or fixed charge, and the layer was put at the interface by hand. The potentials have no explicit long-range electrostatics. PET-MAD's energies favour large dipoles more than r²SCAN's do, so it probably exaggerates differences between layers. The slab's free faces can set its gap. The melt's height is fixed by an assumed volume for each oxide, which the added thickness mostly repeats.", "note": "This is one small glass. Its step scatters from glass to glass by 0.6 to 1.2 V, depending on the layer, so only the mean of many is a prediction. A state's shares are as the DFT code divides it among the atoms, and another division would give other shares.", "zero_of_the_shifts": "The blank only adds HfO₂ to HfO₂, which should shift nothing, yet its vacuum step lies 0.26 ± 0.05 V from that of the stack with no layer, for an unknown cause. So the zero of these shifts is unsure by about that much, and those from the blank were mostly more negative than the measured ones.", "threshold_shift_of_all_cells_V": {"mean": -0.376, "standard_error": 0.064, "cells": 128, "mean_from_the_stack_with_no_layer": -0.111}, "r2SCAN": {"vacuum_step_hafnia_less_silica_eV": -0.387, "slab_gap_eV": 3.687, "highest_filled_state_shares": {"O": 0.95, "Si": 0.0, "Hf": 0.04, "Th": 0.0, "B": 0.0}, "lowest_empty_state_shares": {"O": 0.54, "Si": 0.45, "Hf": 0.0, "Th": 0.0, "B": 0.0}, "threshold_shift_V": -1.173, "largest_force_left_eV_per_angstrom": 0.089, "dopants": {"B": {"effective_coordination_number": 2.96, "oxygen_bond_angstrom": 1.374, "share_of_its_oxygens_on_Si": 0.33, "share_of_its_oxygens_on_Hf": 0.33}, "Th": {"effective_coordination_number": 5.79, "oxygen_bond_angstrom": 2.355, "share_of_its_oxygens_on_Si": 0.31, "share_of_its_oxygens_on_Hf": 0.72}}, "Si_O_Si_bridges": 40, "oxygens_on_one_Si": 15, "O_O_bonds": 0}, "structure_from_the_learned_potentials": {"cell_angstrom": [10.5, 10.5, 30.0], "elements": "O O Si O O O O Si Si O O Si O O O Si O O Si Si Si O O Si O O O Si O O Si Si O O O O O Si Si O O O Si Si O O Si O O Si O O O O O O O O O Si O Si Si O O O O Si Si O O Si O Hf O Hf O Hf Hf O O Hf Hf O O O O Hf O O O O O O O Hf O Hf O Hf O Hf O O Hf O O Hf O O O Hf O Hf O O O O O Hf O O O Hf O O O O Hf Hf O Hf Hf Hf O O O Hf O O O O O Hf O Th O B O Th Th O O O O O Th Th O O O O O B Th O O", "tags": "01110100010100111001001000001100110001001010111011101010000110101111011111221112112122221122211211111212211122222222111112111212122112122221122211111111111111111111111", "positions_angstrom": [[2.293, 9.936, 7.448], [7.992, 0.426, 10.128], [5.843, 7.756, 12.586], [2.853, 5.555, 10.888], [10.026, 10.475, 7.653], [9.372, 10.15, 15.849], [7.614, 9.796, 6.344], [3.198, 8.731, 6.854], [0.568, 2.601, 8.921], [4.277, 1.235, 12.904], [9.346, 1.275, 5.556], [5.464, 0.125, 12.506], [1.461, 1.271, 8.929], [9.196, 4.045, 5.688], [6.785, 3.927, 13.277], [6.296, 6.209, 10.022], [7.389, 8.028, 12.891], [6.15, 9.936, 8.5], [1.002, 10.329, 8.348], [7.651, 4.045, 11.954], [3.392, 6.002, 7.73], [3.493, 7.612, 8.006], [5.69, 6.789, 15.942], [0.441, 7.893, 6.053], [5.853, 1.203, 6.538], [0.282, 7.858, 7.695], [1.754, 5.787, 7.796], [6.083, 5.442, 6.995], [7.041, 5.102, 10.8], [5.454, 0.295, 10.885], [0.398, 6.431, 8.505], [9.341, 2.633, 6.477], [9.663, 7.249, 14.753], [3.418, 2.882, 10.864], [2.081, 8.043, 5.781], [0.166, 2.857, 7.379], [4.703, 9.292, 6.372], [2.926, 4.191, 10.006], [6.062, 10.117, 6.883], [10.09, 9.16, 5.472], [2.227, 0.395, 11.496], [6.029, 2.026, 8.999], [4.713, 6.003, 14.89], [9.2, 10.286, 6.248], [0.794, 9.518, 9.737], [1.442, 3.823, 9.497], [1.332, 9.531, 11.274], [9.614, 5.577, 7.91], [0.648, 4.875, 15.012], [2.972, 1.74, 12.007], [9.808, 2.391, 9.891], [6.267, 6.156, 8.438], [5.21, 6.505, 13.386], [4.55, 5.86, 6.529], [4.94, 9.092, 12.758], [10.116, 6.56, 5.542], [7.469, 5.895, 6.222], [5.995, 3.833, 6.999], [8.076, 2.392, 7.457], [6.429, 0.563, 9.658], [7.545, 2.666, 11.138], [9.087, 5.544, 6.333], [8.778, 1.645, 10.895], [3.85, 4.76, 8.7], [2.278, 8.172, 11.314], [1.1, 6.274, 12.666], [5.703, 7.366, 10.887], [1.695, 6.662, 11.243], [6.465, 2.39, 7.481], [9.175, 4.397, 12.28], [0.524, 6.554, 10.084], [8.948, 6.348, 15.925], [7.378, 2.522, 17.233], [7.862, 0.332, 20.263], [4.619, 0.646, 22.518], [8.111, 1.908, 24.097], [2.885, 0.121, 15.774], [1.233, 5.855, 20.356], [4.459, 0.55, 20.385], [6.357, 3.059, 24.526], [6.518, 4.482, 20.917], [1.24, 6.796, 14.534], [9.857, 4.494, 22.995], [2.84, 1.91, 19.948], [4.618, 5.896, 22.513], [9.864, 0.618, 24.472], [1.108, 0.652, 22.514], [4.613, 7.156, 24.094], [3.507, 6.853, 19.386], [7.945, 5.106, 18.765], [9.867, 8.309, 24.524], [8.114, 8.624, 22.711], [4.616, 8.623, 22.706], [9.78, 10.308, 20.732], [9.933, 5.11, 20.826], [4.612, 1.908, 24.097], [2.539, 3.838, 16.805], [4.857, 5.761, 20.402], [4.416, 9.894, 18.709], [9.344, 1.497, 16.751], [2.91, 9.724, 20.823], [1.109, 1.909, 24.096], [2.08, 2.495, 13.15], [1.108, 3.376, 22.705], [1.11, 7.159, 24.091], [0.509, 2.382, 15.816], [2.946, 4.747, 20.891], [0.572, 4.248, 17.006], [6.368, 0.618, 24.469], [4.611, 3.37, 22.702], [2.86, 5.866, 24.457], [9.864, 9.746, 22.998], [8.107, 5.902, 22.514], [2.86, 4.489, 22.992], [8.108, 3.375, 22.707], [1.103, 5.899, 22.511], [1.449, 4.502, 18.886], [5.056, 4.327, 18.886], [6.258, 7.076, 20.409], [6.881, 3.413, 15.198], [7.888, 7.435, 16.612], [2.861, 8.306, 24.523], [6.207, 9.952, 20.936], [7.104, 3.407, 19.157], [8.27, 4.933, 15.572], [6.362, 5.867, 24.47], [0.175, 0.445, 18.244], [6.361, 8.308, 24.528], [2.811, 8.629, 19.105], [6.367, 9.742, 23.0], [8.119, 0.651, 22.516], [3.31, 3.437, 18.667], [8.066, 6.247, 20.357], [6.36, 4.493, 22.997], [6.278, 9.091, 16.106], [9.859, 3.06, 24.524], [2.861, 0.617, 24.465], [8.113, 7.156, 24.098], [2.86, 3.058, 24.522], [3.144, 6.323, 15.002], [1.001, 7.688, 19.54], [1.113, 8.626, 22.7], [9.858, 5.868, 24.467], [2.864, 9.742, 22.998], [1.608, 8.719, 15.016], [5.862, 0.498, 17.209], [9.509, 1.3, 12.295], [6.576, 7.79, 16.209], [5.594, 1.798, 15.327], [0.385, 1.668, 20.014], [8.83, 9.646, 13.629], [8.532, 2.225, 20.118], [8.031, 10.475, 18.259], [6.906, 0.284, 13.169], [10.158, 6.203, 17.066], [8.58, 2.215, 14.914], [3.36, 2.266, 15.334], [10.349, 3.166, 13.693], [1.926, 9.003, 17.32], [4.103, 1.998, 17.517], [0.133, 9.331, 12.337], [6.017, 1.57, 19.506], [4.985, 4.412, 15.191], [2.169, 9.472, 16.0], [9.856, 8.753, 17.964], [8.782, 7.902, 19.575], [10.032, 2.931, 18.103]]}, "structure_after_r2SCAN": {"cell_angstrom": [10.5, 10.5, 30.0], "elements": "O O Si O O O O Si Si O O Si O O O Si O O Si Si Si O O Si O O O Si O O Si Si O O O O O Si Si O O O Si Si O O Si O O Si O O O O O O O O O Si O Si Si O O O O Si Si O O Si O Hf O Hf O Hf Hf O O Hf Hf O O O O Hf O O O O O O O Hf O Hf O Hf O Hf O O Hf O O Hf O O O Hf O Hf O O O O O Hf O O O Hf O O O O Hf Hf O Hf Hf Hf O O O Hf O O O O O Hf O Th O B O Th Th O O O O O Th Th O O O O O B Th O O", "tags": "01110100010100111001001000001100110001001010111011101010000110101111011111221112112122221122211211111212211122222222111112111212122112122221122211111111111111111111111", "positions_angstrom": [[2.293, 9.936, 7.448], [7.986, 0.449, 10.127], [5.792, 7.874, 12.543], [2.851, 5.57, 10.867], [10.026, 10.475, 7.653], [9.311, 10.413, 15.774], [7.614, 9.796, 6.344], [3.198, 8.731, 6.854], [0.568, 2.601, 8.921], [4.262, 1.33, 12.864], [9.346, 1.275, 5.556], [5.438, 0.211, 12.505], [1.461, 1.271, 8.929], [9.196, 4.045, 5.688], [6.658, 4.037, 13.192], [6.235, 6.281, 10.014], [7.335, 8.153, 12.834], [6.15, 9.936, 8.5], [1.002, 10.329, 8.348], [7.565, 4.105, 11.901], [3.392, 6.002, 7.73], [3.493, 7.612, 8.006], [5.575, 7.054, 15.87], [0.441, 7.893, 6.053], [5.853, 1.203, 6.538], [0.282, 7.858, 7.695], [1.754, 5.787, 7.796], [6.083, 5.442, 6.995], [6.935, 5.134, 10.759], [5.442, 0.297, 10.874], [0.398, 6.431, 8.505], [9.341, 2.633, 6.477], [9.565, 7.504, 14.596], [3.433, 2.887, 10.81], [2.081, 8.043, 5.781], [0.166, 2.857, 7.379], [4.703, 9.292, 6.372], [2.922, 4.2, 9.993], [6.062, 10.117, 6.883], [10.09, 9.16, 5.472], [2.223, 0.428, 11.47], [6.029, 2.026, 8.999], [4.613, 6.232, 14.841], [9.2, 10.286, 6.248], [0.799, 9.513, 9.719], [1.429, 3.829, 9.503], [1.352, 9.552, 11.25], [9.614, 5.577, 7.91], [0.513, 5.115, 14.892], [2.956, 1.783, 11.969], [9.793, 2.41, 9.873], [6.267, 6.156, 8.438], [5.13, 6.628, 13.321], [4.55, 5.86, 6.529], [4.882, 9.194, 12.778], [10.116, 6.56, 5.542], [7.469, 5.895, 6.222], [5.995, 3.833, 6.999], [8.076, 2.392, 7.457], [6.42, 0.568, 9.658], [7.515, 2.7, 11.121], [9.087, 5.544, 6.333], [8.751, 1.688, 10.885], [3.85, 4.76, 8.7], [2.32, 8.205, 11.262], [1.095, 6.346, 12.621], [5.675, 7.473, 10.849], [1.718, 6.702, 11.21], [6.465, 2.39, 7.481], [9.086, 4.494, 12.202], [0.53, 6.574, 10.075], [8.837, 6.636, 15.792], [7.275, 2.868, 17.13], [7.734, 0.775, 20.152], [4.469, 1.108, 22.369], [7.961, 2.37, 23.948], [2.818, 0.375, 15.602], [1.083, 6.255, 20.206], [4.318, 0.965, 20.249], [6.207, 3.521, 24.376], [6.388, 4.904, 20.765], [1.16, 7.023, 14.442], [9.707, 4.956, 22.845], [2.725, 2.349, 19.833], [4.468, 6.358, 22.363], [9.714, 1.079, 24.322], [0.957, 1.113, 22.364], [4.463, 7.617, 23.945], [3.405, 7.27, 19.203], [7.843, 5.495, 18.604], [9.716, 8.771, 24.375], [7.964, 9.086, 22.561], [4.465, 9.085, 22.556], [9.637, 10.739, 20.633], [9.793, 5.514, 20.685], [4.461, 2.37, 23.948], [2.426, 4.181, 16.668], [4.72, 6.178, 20.244], [4.286, 10.292, 18.586], [9.269, 1.778, 16.681], [2.75, 10.163, 20.672], [0.958, 2.37, 23.946], [2.04, 2.599, 13.048], [0.958, 3.837, 22.555], [0.96, 7.621, 23.941], [0.462, 2.629, 15.719], [2.803, 5.192, 20.746], [0.466, 4.555, 16.885], [6.217, 1.08, 24.319], [4.46, 3.832, 22.553], [2.71, 6.328, 24.307], [9.713, 10.208, 22.848], [7.956, 6.363, 22.364], [2.709, 4.951, 22.842], [7.958, 3.836, 22.557], [0.952, 6.361, 22.361], [1.322, 4.894, 18.743], [4.937, 4.727, 18.735], [6.12, 7.481, 20.211], [6.794, 3.668, 15.141], [7.795, 7.747, 16.442], [2.711, 8.768, 24.373], [6.067, 10.381, 20.793], [6.983, 3.813, 19.021], [8.132, 5.239, 15.462], [6.211, 6.328, 24.321], [0.13, 0.764, 18.149], [6.211, 8.77, 24.378], [2.691, 9.03, 18.96], [6.216, 10.203, 22.85], [7.969, 1.112, 22.366], [3.202, 3.839, 18.517], [7.923, 6.648, 20.201], [6.209, 4.955, 22.847], [6.127, 9.361, 16.091], [9.708, 3.522, 24.375], [2.711, 1.079, 24.315], [7.962, 7.618, 23.949], [2.71, 3.52, 24.373], [3.046, 6.575, 14.949], [0.884, 8.096, 19.412], [0.963, 9.088, 22.551], [9.707, 6.329, 24.317], [2.714, 10.204, 22.848], [1.499, 8.979, 14.865], [5.778, 0.805, 17.131], [9.492, 1.357, 12.282], [6.453, 8.065, 16.126], [5.503, 2.049, 15.258], [0.301, 2.046, 19.927], [8.822, 9.745, 13.584], [8.416, 2.655, 19.991], [7.968, 10.897, 18.133], [6.875, 0.393, 13.164], [10.081, 6.531, 16.9], [8.521, 2.506, 14.853], [3.271, 2.549, 15.254], [10.3, 3.314, 13.617], [1.838, 9.296, 17.152], [3.982, 2.345, 17.411], [0.139, 9.337, 12.277], [5.902, 1.969, 19.385], [4.892, 4.651, 15.157], [2.083, 9.744, 15.833], [9.778, 9.097, 17.828], [8.657, 8.289, 19.442], [9.944, 3.24, 17.987]]}, "run_times": ["melt and quench of 2 cells with the learned potential PET-MAD, 64 runs (167 atoms): 2,367 to 5,486 s each on 4 vCPUs (AMD EPYC, Intel Xeon).", "r²SCAN relaxation, 128 runs (167 atoms): 151 to 1,305 s each on 16 vCPUs (AMD EPYC, Intel Xeon).", "HSE06 single point, 4 runs (167 atoms): 779 to 1,494 s each on 16 vCPUs (AMD EPYC, Intel Xeon)."]}